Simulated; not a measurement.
{"material": "Re(0001) on Ta₃N₅(110) (pseudobrookite structure)", "family": "metal films on covalent crystals", "design": {"metal": "Re(0001)", "substrate": "Ta3N5(110)"}, "interface": "Re(0001) on Ta₃N₅(110) (pseudobrookite structure)", "metal_structure": "hcp", "model": "A clean film on a clean face, at 0 K. It is strained to a common cell with at least six of its atoms to a layer, and never to a smaller one or a multiple of that, even where the two lattices match, so it usually meets the face at many different sites. The work of adhesion is the work to part them, or twice the metal's surface energy if that is less. The contact angle follows from it by the Young–Dupré equation.", "method": "r²SCAN+rVV10 with PAW at 450 eV, in the DFT code. The learned potential PET-MAD searched for the face's reconstruction and the film's placing, and DFT relaxed the lowest that it found, with the ceramic's lower half held and the film's outer layers rigid. There is no dipole correction. Each material's crystal and surface energy, and an insulator's band edges, were calculated once beforehand, and aren't among this design's timed runs.", "check_against_measurements": {"summary": "This method failed its check. The work of adhesion was compared with published wetting, mostly read at second hand. Nearly all is of liquid drops, whose works were divided by 0.78, the median ratio of the liquids' measured tensions to the calculated surface energies. On 27 pairs, changes were 0.65 J/m² off, where 0.45 was allowed and predicting none gives 0.61, and the values were 0.7 J/m² too high on average, perhaps because the measured faces were oxidised. Changes of metal on one crystal were 0.44 off, against 0.70, and changes of crystal 0.92, against 0.36. The angle was not scored, and the height and the barrier are unchecked. Only six of the listed crystals were compared, and no film of Sb, Bi or a compound.", "properties": {}}, "warnings": ["A barrier below about 1 eV may be no barrier at all, since r²SCAN's Fermi level stops near its own conduction edge, which lies up to 0.8 eV below HSE06's."], "work_of_adhesion_J_per_m2": 2.19, "work_to_part_J_per_m2": 2.19, "work_to_part_before_sides_relax_J_per_m2": 4.01, "work_to_part_by_PET_MAD_J_per_m2": 1.92, "given_back_as_sides_relax_J_per_m2": {"film": 0.19, "ceramic": 1.63}, "contact_angle_degrees": 109, "metal_surface_energy_J_per_m2": 3.21, "ceramic_surface_energy_mean_of_both_faces_J_per_m2": 1.48, "first_layer_above_highest_ceramic_atom_angstrom": 1.41, "first_layer_to_nearest_ceramic_atom": {"Re–N": {"least_angstrom": 2.06, "mean_angstrom": 2.35, "film_atoms": 18, "film_atoms_near_the_least": 13, "near_means_within_angstrom": 0.35}, "Re–Ta": {"least_angstrom": 2.68, "mean_angstrom": 3.02, "film_atoms": 18, "film_atoms_near_the_least": 11, "near_means_within_angstrom": 0.35}}, "in_the_top_angstrom_of_a_cell_of_the_bare_face": "5 N and 3 Ta", "area_angstrom2": 112.4, "film_principal_strains": [0.0133, -0.0605], "angle_as_laid_between_film_shortest_in_plane_bond_and_face_shortest_repeat_degrees": 0.0, "k_mesh": [5, 2, 1], "electron_barrier_with_HSE06_edges_eV": 0.31, "ceramic_HSE06_gap_on_its_mesh_eV": 2.29, "barrier_range_over_the_middle_atoms_eV": 0.33, "barrier_definition": "The bulk's HSE06 conduction edge, lined up on the electrostatic potential at the slab's middle atoms, less the slab's r²SCAN+rVV10 Fermi level. The range is the span of those atoms' line-ups. That span is between single sites of a thin, relaxed slab, and isn't the mean's error. In 173 test designs the innermost atoms alone moved the mean by at most about 0.25 eV.", "bulk_HSE06_and_r2SCAN_edges_seconds_on_16_CPUs": 50, "crystals": ["Ta₃N₅ is indexed in Cmcm, with a = 3.869 Å, b = 10.242 Å, c = 10.269 Å, as DFT relaxed it. It started from the Crystallography Open Database's entry 1005006, which PET-MAD relaxed first."], "structure_relaxed_by_PET_MAD": {"cell_angstrom": [[0.0, 5.474, 0.0], [-20.538, 0.0, 0.0], [0.0, 0.0, 28.964]], "elements": ["N", "N", "N", "N", "N", "N", "Ta", "Ta", "Ta", "Ta", "Ta", "Ta", "N", "N", "N", "N", "N", "N", "N", "N", "Ta", "Ta", "Ta", "Ta", "Ta", "Ta", "N", "N", "N", "N", "N", "N", "N", "N", "N", "N", "N", "N", "Ta", "Ta", "Ta", "Ta", "Ta", "Ta", "N", "N", "N", "N", "N", "N", "N", "N", "Ta", "Ta", "Ta", "Ta", "Ta", "Ta", "N", "N", "N", "N", "N", "N", "N", "N", "N", "N", "N", "N", "Ta", "Ta", "Ta", "Ta", "Ta", "Ta", "N", "N", "N", "N", "N", "N", "N", "N", "Ta", "Ta", "Ta", "Ta", "Ta", "Ta", "N", "N", "N", "N", "N", "N", "Re", "Re", "Re", "Re", "Re", "Re", "Re", "Re", "Re", "Re", "Re", "Re", "Re", "Re", "Re", "Re", "Re", "Re", "Re", "Re", "Re", "Re", "Re", "Re", "Re", "Re", "Re", "Re", "Re", "Re", "Re", "Re", "Re", "Re", "Re", "Re", "Re", "Re", "Re", "Re", "Re", "Re", "Re", "Re", "Re", "Re", "Re", "Re", "Re", "Re", "Re", "Re", "Re", "Re", "Re", "Re", "Re", "Re", "Re", "Re", "Re", "Re", "Re", "Re", "Re", "Re", "Re", "Re", "Re", "Re", "Re", "Re"], "positions_angstrom": [[-0.776, 0.036, 5.5], [-11.045, 0.036, 5.5], [-4.36, 0.037, 5.501], [-14.629, 0.037, 5.501], [-7.702, 4.826, 5.829], [-17.972, 4.826, 5.829], [-2.567, 4.678, 6.057], [-12.836, 4.678, 6.057], [-5.754, 4.143, 6.212], [-16.023, 4.143, 6.212], [-9.651, 4.142, 6.213], [-19.92, 4.142, 6.213], [-1.256, 3.118, 6.431], [-11.525, 3.118, 6.431], [-3.881, 3.115, 6.414], [-14.15, 3.115, 6.414], [-9.062, 2.206, 6.679], [-19.332, 2.206, 6.679], [-6.342, 2.207, 6.684], [-16.611, 2.207, 6.684], [-4.527, 1.451, 7.017], [-14.796, 1.451, 7.017], [-0.609, 1.45, 7.02], [-10.878, 1.45, 7.02], [-7.702, 0.859, 7.236], [-17.971, 0.859, 7.236], [-2.568, 0.352, 7.558], [-12.837, 0.352, 7.558], [-9.551, 5.156, 7.774], [-19.82, 5.156, 7.774], [-5.855, 5.155, 7.775], [-16.124, 5.155, 7.775], [-0.764, 1.585, 9.109], [-11.033, 1.585, 9.109], [-4.371, 1.586, 9.109], [-14.64, 1.586, 9.109], [-7.702, 0.893, 9.326], [-17.972, 0.893, 9.326], [-2.568, 0.529, 9.588], [-12.837, 0.529, 9.588], [-5.751, 5.379, 9.769], [-16.02, 5.379, 9.769], [-9.652, 5.379, 9.769], [-19.921, 5.379, 9.769], [-1.223, 4.551, 10.082], [-11.492, 4.551, 10.082], [-3.912, 4.551, 10.082], [-14.181, 4.551, 10.082], [-9.068, 3.659, 10.457], [-19.303, 3.645, 10.42], [-6.37, 3.65, 10.399], [-16.629, 3.669, 10.458], [-4.534, 2.809, 10.662], [-14.772, 2.806, 10.67], [-0.61, 2.813, 10.656], [-10.908, 2.798, 10.685], [-7.704, 2.204, 10.87], [-17.975, 2.172, 10.906], [-2.562, 1.904, 11.083], [-12.845, 1.843, 11.171], [-9.505, 1.159, 11.333], [-19.734, 1.135, 11.444], [-5.92, 1.152, 11.322], [-16.16, 1.197, 11.388], [-0.703, 2.985, 12.725], [-11.001, 2.842, 12.845], [-4.473, 2.857, 12.737], [-14.628, 2.929, 12.776], [-7.712, 2.204, 12.982], [-17.992, 2.241, 13.163], [-2.63, 1.907, 13.108], [-12.834, 1.924, 13.263], [-5.807, 1.231, 13.327], [-16.046, 1.415, 13.383], [-9.619, 1.216, 13.318], [-19.972, 1.429, 13.458], [-1.241, 0.475, 13.458], [-11.544, 0.377, 13.511], [-3.899, 0.44, 13.648], [-14.226, 0.63, 14.127], [-9.109, 4.839, 13.677], [-19.39, 5.13, 14.304], [-6.313, 4.851, 13.649], [-16.574, 4.978, 13.507], [-4.436, 4.186, 14.272], [-14.847, 4.269, 14.279], [-0.81, 4.25, 14.222], [-10.952, 4.227, 14.278], [-7.68, 3.706, 14.399], [-17.9, 3.896, 14.383], [-2.601, 3.218, 14.643], [-12.826, 3.182, 14.966], [-9.168, 1.992, 15.267], [-20.398, 2.525, 15.331], [-5.95, 2.223, 15.178], [-15.976, 2.707, 15.234], [-5.322, 9.048, 16.695], [-5.234, 6.327, 16.717], [-7.546, 4.826, 16.918], [-7.523, 7.465, 16.622], [-9.815, 6.001, 16.652], [-12.136, 4.431, 16.717], [-9.782, 8.801, 16.74], [-12.072, 7.201, 16.819], [-14.355, 5.739, 16.728], [-16.62, 4.171, 16.725], [-14.312, 8.405, 16.601], [-16.672, 6.868, 16.692], [-18.948, 5.366, 16.688], [-21.193, 3.87, 16.856], [-18.919, 8.075, 16.766], [-21.242, 6.594, 16.732], [-23.486, 5.139, 16.806], [-23.477, 7.914, 16.661], [-4.502, 4.958, 19.0], [-4.476, 7.708, 18.893], [-6.752, 6.215, 18.973], [-6.778, 8.89, 18.978], [-9.061, 7.382, 18.966], [-11.339, 5.855, 18.952], [-9.075, 4.654, 19.023], [-11.336, 8.611, 18.944], [-13.625, 7.094, 18.935], [-15.9, 5.566, 18.958], [-13.64, 4.338, 18.899], [-15.905, 8.28, 18.954], [-18.18, 6.752, 18.942], [-20.453, 5.271, 18.957], [-18.178, 4.045, 18.909], [-20.46, 7.976, 19.014], [-22.754, 6.489, 18.965], [-22.762, 3.728, 18.939], [-5.246, 9.027, 21.239], [-5.246, 6.29, 21.239], [-7.528, 4.769, 21.239], [-7.528, 7.506, 21.239], [-9.81, 5.986, 21.239], [-12.092, 4.465, 21.239], [-9.81, 8.723, 21.239], [-12.092, 7.202, 21.239], [-14.374, 5.682, 21.239], [-16.656, 4.161, 21.239], [-14.374, 8.419, 21.239], [-16.656, 6.898, 21.239], [-18.938, 5.377, 21.239], [-21.22, 3.857, 21.239], [-18.938, 8.114, 21.239], [-21.22, 6.594, 21.239], [-23.502, 5.073, 21.239], [-23.502, 7.81, 21.239], [-4.485, 4.972, 23.464], [-4.485, 7.709, 23.464], [-6.767, 6.188, 23.464], [-6.767, 8.926, 23.464], [-9.049, 7.405, 23.464], [-11.331, 5.884, 23.464], [-9.049, 4.668, 23.464], [-11.331, 8.621, 23.464], [-13.613, 7.101, 23.464], [-15.895, 5.58, 23.464], [-13.613, 4.364, 23.464], [-15.895, 8.317, 23.464], [-18.177, 6.797, 23.464], [-20.459, 5.276, 23.464], [-18.177, 4.06, 23.464], [-20.459, 8.013, 23.464], [-22.741, 6.492, 23.464], [-22.741, 3.755, 23.464]]}, "structure_relaxed_by_DFT": {"cell_angstrom": [[0.0, 5.474, 0.0], [-20.538, 0.0, 0.0], [0.0, 0.0, 28.964]], "elements": ["N", "N", "N", "N", "N", "N", "Ta", "Ta", "Ta", "Ta", "Ta", "Ta", "N", "N", "N", "N", "N", "N", "N", "N", "Ta", "Ta", "Ta", "Ta", "Ta", "Ta", "N", "N", "N", "N", "N", "N", "N", "N", "N", "N", "N", "N", "Ta", "Ta", "Ta", "Ta", "Ta", "Ta", "N", "N", "N", "N", "N", "N", "N", "N", "Ta", "Ta", "Ta", "Ta", "Ta", "Ta", "N", "N", "N", "N", "N", "N", "N", "N", "N", "N", "N", "N", "Ta", "Ta", "Ta", "Ta", "Ta", "Ta", "N", "N", "N", "N", "N", "N", "N", "N", "Ta", "Ta", "Ta", "Ta", "Ta", "Ta", "N", "N", "N", "N", "N", "N", "Re", "Re", "Re", "Re", "Re", "Re", "Re", "Re", "Re", "Re", "Re", "Re", "Re", "Re", "Re", "Re", "Re", "Re", "Re", "Re", "Re", "Re", "Re", "Re", "Re", "Re", "Re", "Re", "Re", "Re", "Re", "Re", "Re", "Re", "Re", "Re", "Re", "Re", "Re", "Re", "Re", "Re", "Re", "Re", "Re", "Re", "Re", "Re", "Re", "Re", "Re", "Re", "Re", "Re", "Re", "Re", "Re", "Re", "Re", "Re", "Re", "Re", "Re", "Re", "Re", "Re", "Re", "Re", "Re", "Re", "Re", "Re"], "positions_angstrom": [[-0.776, 0.036, 5.5], [-11.045, 0.036, 5.5], [-4.36, 0.037, 5.501], [-14.629, 0.037, 5.501], [-7.702, 4.826, 5.829], [-17.972, 4.826, 5.829], [-2.567, 4.678, 6.057], [-12.836, 4.678, 6.057], [-5.754, 4.143, 6.212], [-16.023, 4.143, 6.212], [-9.651, 4.142, 6.213], [-19.92, 4.142, 6.213], [-1.256, 3.118, 6.431], [-11.525, 3.118, 6.431], [-3.881, 3.115, 6.414], [-14.15, 3.115, 6.414], [-9.062, 2.206, 6.679], [-19.332, 2.206, 6.679], [-6.342, 2.207, 6.684], [-16.611, 2.207, 6.684], [-4.527, 1.451, 7.017], [-14.796, 1.451, 7.017], [-0.609, 1.45, 7.02], [-10.878, 1.45, 7.02], [-7.702, 0.859, 7.236], [-17.971, 0.859, 7.236], [-2.568, 0.352, 7.558], [-12.837, 0.352, 7.558], [-9.551, 5.156, 7.774], [-19.82, 5.156, 7.774], [-5.855, 5.155, 7.775], [-16.124, 5.155, 7.775], [-0.764, 1.585, 9.109], [-11.033, 1.585, 9.109], [-4.371, 1.586, 9.109], [-14.64, 1.586, 9.109], [-7.702, 0.893, 9.326], [-17.972, 0.893, 9.326], [-2.568, 0.529, 9.588], [-12.837, 0.529, 9.588], [-5.751, 5.379, 9.769], [-16.02, 5.379, 9.769], [-9.652, 5.379, 9.769], [-19.921, 5.379, 9.769], [-1.223, 4.551, 10.082], [-11.492, 4.551, 10.082], [-3.912, 4.551, 10.082], [-14.181, 4.551, 10.082], [-9.055, 3.653, 10.413], [-19.302, 3.637, 10.388], [-6.372, 3.646, 10.374], [-16.638, 3.657, 10.413], [-4.541, 2.813, 10.682], [-14.795, 2.817, 10.687], [-0.601, 2.815, 10.681], [-10.893, 2.808, 10.705], [-7.701, 2.212, 10.886], [-17.993, 2.178, 10.931], [-2.566, 1.896, 11.084], [-12.841, 1.85, 11.14], [-9.512, 1.163, 11.316], [-19.759, 1.125, 11.41], [-5.907, 1.146, 11.314], [-16.168, 1.186, 11.35], [-0.699, 2.965, 12.717], [-10.989, 2.892, 12.794], [-4.486, 2.874, 12.722], [-14.667, 2.938, 12.752], [-7.702, 2.211, 12.954], [-17.999, 2.264, 13.089], [-2.623, 1.902, 13.12], [-12.846, 1.976, 13.225], [-5.84, 1.26, 13.345], [-16.025, 1.404, 13.357], [-9.642, 1.243, 13.32], [-19.945, 1.448, 13.506], [-1.254, 0.508, 13.572], [-11.548, 0.496, 13.629], [-3.912, 0.443, 13.633], [-14.21, 0.613, 14.002], [-9.13, 4.856, 13.593], [-19.378, 5.114, 14.249], [-6.359, 4.886, 13.738], [-16.59, 4.976, 13.478], [-4.484, 4.199, 14.227], [-14.867, 4.276, 14.283], [-0.776, 4.254, 14.209], [-10.983, 4.259, 14.262], [-7.795, 3.702, 14.38], [-17.884, 3.876, 14.365], [-2.617, 3.276, 14.621], [-12.845, 3.326, 14.84], [-9.104, 1.964, 15.245], [-20.35, 2.518, 15.317], [-5.85, 2.246, 15.177], [-15.968, 2.612, 15.205], [-5.25, 8.981, 16.722], [-5.192, 6.282, 16.732], [-7.466, 4.781, 16.881], [-7.449, 7.467, 16.597], [-9.724, 5.925, 16.598], [-12.096, 4.322, 16.706], [-9.761, 8.739, 16.737], [-12.021, 7.052, 16.91], [-14.309, 5.646, 16.777], [-16.579, 4.082, 16.727], [-14.25, 8.323, 16.566], [-16.612, 6.805, 16.681], [-18.918, 5.312, 16.7], [-21.148, 3.823, 16.845], [-18.86, 8.004, 16.77], [-21.201, 6.546, 16.726], [-23.439, 5.077, 16.838], [-23.418, 7.858, 16.61], [-4.464, 4.878, 18.988], [-4.424, 7.627, 18.852], [-6.721, 6.143, 18.918], [-6.742, 8.827, 18.92], [-9.029, 7.307, 18.875], [-11.293, 5.75, 18.924], [-9.012, 4.574, 18.95], [-11.298, 8.522, 18.93], [-13.593, 7.001, 18.926], [-15.866, 5.452, 18.918], [-13.603, 4.245, 18.86], [-15.87, 8.181, 18.862], [-18.132, 6.676, 18.931], [-20.415, 5.184, 18.937], [-18.146, 3.962, 18.867], [-20.414, 7.898, 18.928], [-22.708, 6.42, 18.918], [-22.714, 3.651, 18.892], [-5.204, 8.965, 21.232], [-5.204, 6.228, 21.232], [-7.486, 4.707, 21.232], [-7.486, 7.445, 21.232], [-9.768, 5.924, 21.232], [-12.05, 4.403, 21.232], [-9.768, 8.661, 21.232], [-12.05, 7.14, 21.232], [-14.332, 5.62, 21.232], [-16.614, 4.099, 21.232], [-14.332, 8.357, 21.232], [-16.614, 6.836, 21.232], [-18.896, 5.316, 21.232], [-21.178, 3.795, 21.232], [-18.896, 8.053, 21.232], [-21.178, 6.532, 21.232], [-23.46, 5.012, 21.232], [-23.46, 7.749, 21.232], [-4.443, 4.91, 23.457], [-4.443, 7.647, 23.457], [-6.725, 6.127, 23.457], [-6.725, 8.864, 23.457], [-9.007, 7.343, 23.457], [-11.289, 5.822, 23.457], [-9.007, 4.606, 23.457], [-11.289, 8.56, 23.457], [-13.571, 7.039, 23.457], [-15.853, 5.518, 23.457], [-13.571, 4.302, 23.457], [-15.853, 8.256, 23.457], [-18.135, 6.735, 23.457], [-20.417, 5.214, 23.457], [-18.135, 3.998, 23.457], [-20.417, 7.951, 23.457], [-22.699, 6.431, 23.457], [-22.699, 3.694, 23.457]]}, "notes_on_the_results": {"warnings": ["The ceramic's top, from which the height is taken, is at its highest N, and 0.34 Å above the bare face's. Of the atoms in its outer 1 Å, 7 of 11 N have risen by 0.17 to 0.34 Å and 3 of 11 N have sunk by 0.34 to 0.60 Å. The rest have kept their heights within 0.1 Å."]}, "run_times": ["search of a film's placings with PET-MAD (168 atoms): 108 s on 16 vCPUs (Intel Xeon).", "r²SCAN+rVV10 relaxation of a slab, 5 runs (72 to 168 atoms): 144 to 2,326 s each on 16 vCPUs (Intel Xeon).", "r²SCAN+rVV10 levels of a slab (168 atoms): 328 s on 16 vCPUs (Intel Xeon)."]}